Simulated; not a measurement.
{"formula": "Ta2Ru3Si2", "space_group": "R3m", "property": "electric field gradients and quadrupole couplings", "method": {"name": "r²SCAN", "program": "dft", "known_error": "In our tests on 74 crystals, 83 quadrupole couplings of various elements lay typically 10% from the measured ones, and within 25% four times in five, though small ones can be far off."}, "notes": ["The gradients are for atoms at rest. Vzz is the tensor's principal value of largest size. A coupling is the size of eQVzz/h, for the isotope's tabulated quadrupole moment Q (Stone, IAEA, INDC(NDS)-0833, 2021). A site's number counts its element's sites in the structure's order.", "Spin–orbit coupling is left out, which can move the gradients at and beside Ta. In our tests it moved some heavy elements' by next to nothing, and Bi's in Bi₂Se₃ by over half.", "The remaining notes are on the crystal's structure and ground state.", "In an intermetallic compound, boride, carbide or silicide of a transition metal, the gap in r²SCAN can be too wide as well as too narrow."], "structure": {"cell": {"a": 4.236, "c": 20.674}, "sites": [["Ta", "3a", 0, 0, 0], ["Ta", "3a", 0, 0, 0.4897], ["Ru", "3a", 0, 0, 0.1219], ["Ru", "3a", 0, 0, 0.619], ["Ru", "3a", 0, 0, 0.8715], ["Si", "3a", 0, 0, 0.2512], ["Si", "3a", 0, 0, 0.7413]], "relaxed_in": "r²SCAN", "starting_structure": "a calculated one from the Open Quantum Materials Database"}, "values": {"sites": {"Ta1": {"Vzz_1e21_V_per_m2": -30.6, "asymmetry": 0.0, "isotope": "181Ta", "quadrupole_coupling_size_MHz": 2348, "highest_NQR_line_MHz": 503}, "Ta2": {"Vzz_1e21_V_per_m2": 27.8, "asymmetry": 0.0, "isotope": "181Ta", "quadrupole_coupling_size_MHz": 2132, "highest_NQR_line_MHz": 457}, "Ru1": {"Vzz_1e21_V_per_m2": 3.0, "asymmetry": 0.0, "Vzz_axis": "along c (along its bonds to Si and Ta)", "isotope": "101Ru", "quadrupole_coupling_size_MHz": 33.4, "highest_NQR_line_MHz": 10.0}, "Ru2": {"Vzz_1e21_V_per_m2": -1.08, "asymmetry": 0.0, "Vzz_axis": "along c (along its bonds to Si and Ta)", "isotope": "101Ru", "quadrupole_coupling_size_MHz": 12.0, "highest_NQR_line_MHz": 3.59}, "Ru3": {"Vzz_1e21_V_per_m2": -1.21, "asymmetry": 0.0, "Vzz_axis": "along c (along its bonds to Si and Ta)", "isotope": "101Ru", "quadrupole_coupling_size_MHz": 13.4, "highest_NQR_line_MHz": 4.03}, "Si1": {"Vzz_1e21_V_per_m2": 2.26, "asymmetry": 0.0}, "Si2": {"Vzz_1e21_V_per_m2": -1.3, "asymmetry": 0.0}}}, "ground_state": {"method": "r²SCAN", "program": "dft", "energy_above_hull_meV_per_atom": 28, "magnetic_order": "none"}, "notes_on_the_results": {"notes": ["By Löwdin's projections, Ru1's d orbitals hold 7.45 electrons, and dxy + dx²−y² − (dxz + dyz)/2 − dz² is +0.06, with z along the axis of Vzz; Ru2's d orbitals hold 7.45 electrons, and dxy + dx²−y² − (dxz + dyz)/2 − dz² is 0.00, with z along the axis of Vzz; Ru3's d orbitals hold 7.45 electrons, and dxy + dx²−y² − (dxz + dyz)/2 − dz² is −0.05, with z along the axis of Vzz. These counts move charge from anions to cations, so they compare only between sites with like neighbours, and to about 0.03 electron. A positive imbalance makes Vzz more positive, but uneven p orbitals, which aren't counted, often outweigh it."]}, "run_times": {"this_property": ["r²SCAN single point with electric field gradients (7 atoms, 392 k-points): 17 s on 4 vCPUs (AMD EPYC).", "r²SCAN single point (7 atoms, 392 k-points): 15 s on 4 vCPUs (AMD EPYC).", "Together these used 2.1 vCPU-minutes."]}}